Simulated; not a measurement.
{"formula": "TiNi4Pt", "space_group": "F-43m", "property": "magnetic ground state among collinear orders", "method": {"name": "r²SCAN", "program": "dft", "known_error": "On metals of V to Ni other than oxides and halides in our tests, it told rightly whether a magnet has a net moment or is an antiferromagnet in 82 of 96, made strong magnets' net moments 14% too large on average, and gave moments to 13 of 22 that have no magnetic order. Its competing phases and elements may have used any of our builds. Put on one zero, their energies agreed within 0.13 meV per atom in nine of ten, but about one magnetic run in fifty ended in another state."}, "notes": ["The moments are spins alone, and a site's is that within a sphere whose radius is about 0.4 of its atom's shortest bond.", "The values with spin–orbit coupling rest on a further run, with no atom moved and the spins started along c. All the others leave it out.", "Moments that are too large can reverse the polarisation's sign, as they do in iron.", "In our tests r²SCAN made most magnetic metals' net moments too large, a few by over half. A weak moment can be several times too large, and even a large one may not be real."], "caution": "Some of these results are doubtful; see the notes after them.", "structure": {"cell": {"a": 6.596}, "sites": [["Ti", "4a", 0, 0, 0], ["Ni", "16e", 0.6245, 0.6245, 0.6245], ["Pt", "4c", 0.25, 0.25, 0.25]], "relaxed_in": "r²SCAN", "starting_structure": "a calculated one from the Alexandria database"}, "values": {"magnetic_order": "ferromagnetic", "kind_of_order_is_decided_in_this_method": true, "net_moment_μB_per_formula_unit": 1.26, "magnetisation_T": 0.21, "site_moments_μB": {"Ti": -0.19, "Ni": 0.38, "Pt": 0.12}, "spin_polarisation_at_fermi_level_percent": -42, "with_spin_orbit": {"sizes_of_spin_moments_μB": {"Ti": 0.19, "Ni": 0.34}, "net_spin_moment_μB_per_formula_unit": 1.09}, "without_it_on_the_same_k_points": {"sizes_of_spin_moments_μB": {"Ti": 0.2, "Ni": 0.36}, "net_spin_moment_μB_per_formula_unit": 1.17}, "list_of_orders": [{"order": "the ground state's order (spins opposed in none of the Ni–Ni pairs at 2.34 Å and all of the Ni–Ti pairs at 2.74 Å)", "energy_meV_per_magnetic_atom": 0}, {"order": "spins opposed in 2/3 of the Ni–Ni pairs at 2.34 Å (no moment on Ti and 0.2 μB on Ni)", "energy_meV_per_magnetic_atom": 7.5}, {"order": "no moments", "energy_meV_per_magnetic_atom": 7.6}]}, "ground_state": {"method": "r²SCAN", "program": "dft", "energy_above_hull_meV_per_atom": 48}, "notes_on_the_results": {"notes": ["By their coarse meshes of k-points, the list's energies can be several meV off.", "The polarisation is averaged over about 0.1 eV, and is negative since it favours the minority spin.", "DFT often gives a metal weak moments that the real one lacks, so this one's may not be real.", "This is the lowest state found from nine collinear starts. The list's distances and energies, per Ni, are from rougher runs with fewer k-points, on the structure relaxed from parallel spins."]}}